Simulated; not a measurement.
{"formula": "NiAuBi4", "space_group": "C2/c", "property": "electric field gradients and quadrupole couplings", "method": {"name": "r²SCAN+rVV10", "program": "our DFT code", "known_error": "These runs use's own PAW data, which differ from the ground state's."}, "notes": ["Spin–orbit coupling is left out, which can move the gradients at and beside Au and Bi. In our tests it moved some heavy elements' by next to nothing, and Bi's in Bi₂Se₃ by over half."], "caution": "Some of these results are doubtful; see the notes after them.", "values": {"sites": {"Ni": {"Vzz_1e21_V_per_m2": 0.79, "asymmetry": 0.42, "isotope": "61Ni", "quadrupole_coupling_size_MHz": 3.08, "highest_NQR_line_MHz": 1.58}, "Au": {"Vzz_1e21_V_per_m2": 11.3, "asymmetry": 0.39, "isotope": "197Au", "quadrupole_coupling_size_MHz": 149, "highest_NQR_line_MHz": 76.3}, "Bi1": {"Vzz_1e21_V_per_m2": -32.0, "asymmetry": 0.86, "Vzz_axis": "at 14° to its shortest bond (to Ni)", "isotope": "209Bi", "quadrupole_coupling_size_MHz": 327, "highest_NQR_line_MHz": 51.0}, "Bi2": {"Vzz_1e21_V_per_m2": -30.2, "asymmetry": 0.38, "Vzz_axis": "at 41° to its shortest bond (to Ni)", "isotope": "209Bi", "quadrupole_coupling_size_MHz": 308, "highest_NQR_line_MHz": 50.7}}}, "structure": {"cell": {"a": 8.591, "b": 13.2, "c": 6.075, "beta": 118.25}, "sites": [["Ni", "4e", 0, 0.032, 0.25], ["Au", "4e", 0, 0.3673, 0.25], ["Bi", "8f", 0.1235, 0.1811, 0.5957], ["Bi", "8f", 0.2255, 0.442, 0.8468]], "relaxed_in": "r²SCAN+rVV10", "starting_structure": "a calculated one from the Alexandria database"}, "ground_state": {"method": "r²SCAN+rVV10", "program": "our DFT code", "energy_above_hull_meV_per_atom": 106, "magnetic_order": "none"}, "notes_on_the_results": {"notes": ["The gradients are for atoms at rest. Vzz is the tensor's principal value of largest size. A coupling is the size of eQVzz/h, for the isotope's tabulated quadrupole moment Q (Stone, IAEA, INDC(NDS)-0833, 2021, and for Bi arXiv:2503.19488). A site's number counts its element's sites in the structure's order.", "By Löwdin's projections in our DFT code, Bi1's p orbital along the axis of Vzz holds 1.11 electrons, and the two across it 1.02 each on average; Bi2's p orbital along the axis of Vzz holds 1.14 electrons, and the two across it 1.02 each on average. These counts move charge from anions to cations, so they compare only between sites with like neighbours, and to about 0.03 electron. In our tests an imbalance of under 0.2 electron followed the gradient poorly.", "The gradient at Au is less sure than the known error says. Those of linear gold(I) were 11 to 38% too small, and those of square-planar gold(III) up to 1.9 mm/s off, most of all where the measured one is near zero.", "The gradient at Ni is less sure than the known error says. In our repeats of gradients over 0.3 × 10²¹ V/m² that passed our other checks, our DFT code's and VASP's sizes differed by over a quarter at 17 of 48 sites of Ni, against 4% of the sites of most other elements.", "At Ni and Au, a coarser mesh of k-points may change the gradient by up to a quarter, or by 0.04 × 10²¹ V/m² where it is small.", "Where the asymmetry is near 1, Vzz's sign and axis say little."]}, "run_times": {"this_property": ["Our DFT code, r²SCAN+rVV10 single point with electric field gradients (12 atoms, 640 k-points): 61 s on 16 vCPUs (Intel Xeon).", "Our DFT code, r²SCAN+rVV10 single point with electric field gradients on a coarser k-mesh as a check (12 atoms, 320 k-points): 1.9 min on 4 vCPUs (Intel Xeon).", "Our DFT code, r²SCAN+rVV10 single point (12 atoms, 320 k-points): 55 s on 16 vCPUs (Intel Xeon).", "Together these used 39 vCPU-minutes."]}}